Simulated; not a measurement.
{"formula": "Ag2Zn2Ga", "space_group": "C2/c", "property": "orbital make-up of the electronic states", "method": {"name": "r²SCAN, with Löwdin's projections of the states", "program": "our DFT code", "known_error": "In our tests on 61 crystals, our DFT code and VASP agreed within 0.05 eV on a centre and 1 point on a share nine times in ten, but another choice of orbitals often changes a share by 10 to 60% of itself, and typically moves a centre by 0.1 eV, or by 0.3 for an early metal's d and 0.7 for a metal's p."}, "notes": ["Our DFT code projects the states on free atoms' orbitals, made orthogonal by Löwdin's method, and our own script averages over energy, so counts and shares are approximate.", "A shell's centre is the mean energy of the middle 80% of its filled states, over all its element's atoms, and its marks are the means around their 10% and 90% points. Its count includes its share of the bonds, so a formally empty shell has one too.", "In our tests against measurement (in arXiv:1505.05245 and arXiv:2007.11150), r²SCAN put the d states of Zn and Cd 1.6 to 3.2 eV too high.", "Energies are from the Fermi level, and states are counted down to −12 eV, or −17 for Zn 3d, Ga 4s and Ga 4p. A shell may have gaps between its marks, so its centre is a mean and needn't be a level. Weight in a distant band can pull a mark far out, and the centre too.", "Densities of states are of both spins, and are converged to about 5%, except beside narrow peaks and in dips. Those at the Fermi level are averaged over about 0.1 eV, so beside a steep edge they take in its tail."], "caution": "Some of these results are doubtful; see the notes after them.", "values": {"filled_shells": {"Ag 4d": {"electrons_per_atom": 9.8, "centre_eV": -5.52, "lower_mark_eV": -6.8, "upper_mark_eV": -4.3}, "Zn 3d": {"electrons_per_atom": 10.0, "centre_eV": -7.92, "lower_mark_eV": -8.3, "upper_mark_eV": -7.2}, "Ga 4s": {"electrons_per_atom": 1.5, "centre_eV": -6.71, "lower_mark_eV": -9.6, "upper_mark_eV": -1.7}, "Ga 4p": {"electrons_per_atom": 3.1, "centre_eV": -3.69, "lower_mark_eV": -7.7, "upper_mark_eV": -0.7}}, "states_at_the_fermi_level_per_eV_per_atom": 0.23, "mean_states_per_eV_per_atom_in_ranges_from_the_fermi_level": {"−1.5 to 0 eV": 0.26, "−0.3 to 0 eV": 0.24, "0 to 0.3 eV": 0.21, "0 to 1.5 eV": 0.24}, "shares_at_the_fermi_level_percent": {"Ga 4p": 34, "Ag 4d": 8, "Ga 4s": 7, "Zn 3d": 1, "the rest": 50}, "states_at_the_fermi_level_per_eV_per_atom_of_its_element": {"Ag 4d": 0.045, "Zn 3d": 0.006, "Ga 4s": 0.079, "Ga 4p": 0.39}}, "structure": {"cell": {"a": 9.349, "b": 4.985, "c": 7.192, "beta": 109.93}, "sites": [["Ag", "8f", 0.1924, 0.1586, 0.1511], ["Zn", "8f", 0.1033, 0.338, 0.454], ["Ga", "4e", 0, 0.8121, 0.25]], "relaxed_in": "r²SCAN", "starting_structure": "a calculated one from the Alexandria database"}, "ground_state": {"method": "r²SCAN", "program": "our DFT code", "energy_above_hull_meV_per_atom": 39, "magnetic_order": "none"}, "notes_on_the_results": {"notes": ["Within 1.5 eV of the Fermi level the density of states, per eV and atom and averaged over about 0.1 eV, is highest (0.32) at +1.25 eV. Within 1.5 eV of the Fermi level it is lowest (0.16) at +0.60 eV.", "The rest of the states lies in shells that aren't named, such as most elements' outer s, or in no orbital, as between the atoms. At the Fermi level it is so large that the named shells are a poor description. Most metals' empty p shells aren't projected on, so their neighbours' counts and shares take in part of that weight."]}, "run_times": {"this_property": ["Our DFT code, r²SCAN single point with density of states (10 atoms, 384 k-points, 2,250-point k-mesh for the density of states): 40 s on 16 vCPUs (AMD EPYC)."]}}